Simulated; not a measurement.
{"material": "P4/mmm TaRu(110) on P6/mmm ThIr₅(10-10)", "family": "joints between two conductors", "design": {"substrate": "ThIr5", "film": "TaRu", "fit": 1}, "method": "One abrupt interface between two stoichiometric slabs in vacuum, at 0 K, with the film strained to the substrate. Indices are on the axes of each space group's standard setting. Each crystal was relaxed beforehand in r²SCAN+rVV10 in VASP. The learned potential PET-MAD ranked its faces and endings, and with D3 chose the arrangement, and but for magnetic metals and some other magnets set the film's thinning and inner displacements and each slab's far face, which DFT holds as they are. r²SCAN+rVV10 in our DFT code (PAW, 480 eV, dipole correction) relaxed up to 6 Å on each side of the interface, and the same atoms of each slab alone, for up to three pairs of endings. The values are those of the pair with the highest work of separation less the cost of its two cuts, which is the potential's less what the bare slabs gain in DFT.", "check_against_measurements": {"summary": "The works were compared with published values for 30 pairs. The 6 pairs of solid elements, whose values rest on estimated surface energies, were 0.27 J/m² off (root mean square), but the 24 of a metal on a carbide, nitride or boride, mostly measured as liquid drops and then raised by 28% (the median by which the solid metals' calculated surface energies exceed their liquids' measured surface tensions), were 1.3 J/m² too high on average, and their differences hardly beat predicting none (1.15 against 1.26 J/m²). The work functions of 41 faces, nearly all of elements, were 0.31 eV off, and 0.11 eV too low on average. Works between other compounds, and the distance, are unchecked. About a fifth of the library was added after this comparison: most of its magnets, ordered alloys and semimetals, every crystal of over 24 atoms, and those with Pr, Nd or a noble gas.", "properties": {"work of separation": {"bar": "missed, with an error in a change of 1.18 J/m², against a bar of 0.45 and 1.44 for predicting no change", "least_change_taken_as_resolved": "1.45 J/m²"}, "contact potential": {"bar": "missed, with an error in a change of 0.41 eV, against a bar of 0.30 and 0.82 for predicting no change", "least_change_taken_as_resolved": "0.45 eV"}}}, "warnings": ["Nothing tests how far the two crystals would react in time, or whether this interface could be grown. Other faces, endings or oxygen contents can give very different values."], "substrate": {"formula": "ThIr5", "space_group": "P6/mmm", "lattice_lengths_A": [5.281, 5.281, 4.333], "face": "(10-10)", "cells_in_the_ending": 1, "outer_planes_before_relaxing": "Ir, Ir₂ at 0.8 Å, Ir at 1.5 Å", "on_the_relaxed_bare_face": "each element's outermost atom lies at a depth of 0.0 Å for Ir and 2.8 Å for Th", "bare_work_function_eV": 5.62}, "film": {"formula": "TaRu", "space_group": "P4/mmm", "lattice_lengths_A": [3.042, 3.042, 3.378], "face": "(110)", "cells_in_the_ending": 1, "outer_planes_before_relaxing": "TaRu, TaRu at 2.2 Å", "on_the_relaxed_bare_face": "each element's outermost atom lies at a depth of 0.0 Å for Ta and 0.2 Å for Ru", "note": "The lattice lengths are the unstrained crystal's, and the bare levels the strained film's.", "bare_work_function_eV": 4.62}, "fit": "3 cells of TaRu(110) on 2 of ThIr₅(10-10), with [1-10] along [0001], in 45.8 Å² and 72 atoms; the film is strained by +4.2% and +0.7% in the plane and −3.7% along its normal", "values": {"work_of_separation_J_per_m2": 5.27, "shortest_distance_across_A": 2.45, "contact_potential_eV": -1.0}, "standard_errors": {}, "definitions": {"work_of_separation_J_per_m2": "The energy to part the interface into two relaxed slabs, with the film still strained.", "shortest_distance_across_A": "The shortest distance between an atom of the substrate and one of the film.", "contact_potential_eV": "The film's work function less the substrate's, on the bare faces that join."}, "search": ["the learned potential PET-MAD, with D3's dispersion, relaxed 32 placings of 2 pairs of endings, and has a work of separation of 5.94 J/m² for this one", "ThIr₅ ends, before relaxing and in one cell of its face, in Ir, Ir₂ at 0.8 Å, Ir at 1.5 Å", "TaRu ends, before relaxing and in one cell of its face, in TaRu, TaRu at 2.2 Å"], "other_endings": ["in the same DFT with ThIr₅ ending in ThIr, Ir at 1.5 Å, Ir₂ at 2.3 Å, which ranks 0.76 J/m² behind: contact potential +1.09 eV and work of separation 4.56 J/m², with a bare work function of 3.53 eV for ThIr₅ and Ta–Ir nearest across (its joined cell's furthest atom, of Ir, moved 0.58 Å)"], "bonding": "shortest distance across 2.45 Å (Ta–Ir, the film's atom first); contacts within 1.17 times their covalent radii and 0.7 Å of both atoms' shortest: Ta–Ir 19.7 per nm² at 2.45–2.93 Å, Ru–Ir 19.7 per nm² at 2.52–3.04 Å", "structure": {"cell_A": [[4.333, 0.0, 0.0], [0.0, 10.562, 0.0], [0.0, 0.0, 38.4]], "symbols": "Th Ir Ir Ir Ir Ir Th Ir Ir Ir Ir Ir Th Ir Ir Ir Ir Ir Th Ir Ir Ir Ir Ir Th Ir Ir Ir Ir Ir Th Ir Ir Ir Ir Ir Ta Ru Ta Ru Ta Ru Ta Ru Ta Ru Ta Ru Ta Ru Ta Ru Ta Ru Ta Ru Ta Ru Ta Ru Ta Ru Ta Ru Ta Ru Ta Ru Ta Ru Ta Ru", "substrate_atoms": 36, "positions_from_the_learned_potential_A": [[4.29, 2.4, 7.35], [2.16, 5.43, 7.1], [4.33, 10.36, 8.52], [2.16, 1.02, 9.56], [2.16, 3.68, 9.12], [4.33, 2.53, 10.19], [4.28, 5.22, 11.7], [2.16, 2.68, 11.61], [0.0, 2.64, 13.15], [2.17, 3.96, 13.91], [2.17, 1.32, 13.91], [4.32, 5.26, 14.74], [0.26, 2.64, 16.14], [2.17, 5.51, 16.24], [4.31, 10.49, 17.79], [2.25, 1.38, 18.34], [2.24, 3.94, 18.32], [0.12, 2.66, 19.18], [4.29, 7.68, 7.35], [2.16, 0.15, 7.1], [4.33, 5.08, 8.52], [2.16, 6.3, 9.56], [2.16, 8.96, 9.12], [4.33, 7.81, 10.19], [4.28, 10.5, 11.7], [2.16, 7.96, 11.61], [0.0, 7.92, 13.15], [2.17, 9.24, 13.91], [2.17, 6.6, 13.91], [4.32, 0.03, 14.73], [0.15, 7.93, 16.07], [2.17, 10.41, 16.23], [4.31, 5.38, 17.79], [2.09, 6.59, 18.67], [2.09, 9.29, 18.67], [4.22, 7.94, 19.16], [2.87, 7.96, 31.3], [0.7, 9.71, 31.19], [0.7, 7.94, 29.26], [2.87, 9.7, 29.16], [2.87, 7.94, 27.13], [0.7, 9.7, 27.11], [0.75, 7.94, 25.06], [2.88, 10.02, 25.04], [2.97, 7.94, 23.34], [0.75, 9.99, 23.01], [0.88, 7.94, 21.41], [2.98, 9.46, 21.1], [2.87, 0.92, 31.3], [0.7, 2.67, 31.19], [0.7, 0.9, 29.26], [2.87, 2.66, 29.16], [2.87, 0.9, 27.13], [0.7, 2.66, 27.11], [0.69, 1.0, 24.98], [2.83, 2.66, 25.0], [2.84, 0.99, 22.65], [0.59, 2.66, 22.85], [0.72, 0.38, 20.32], [2.42, 2.66, 20.76], [2.87, 4.44, 31.3], [0.7, 6.19, 31.19], [0.7, 4.42, 29.26], [2.87, 6.18, 29.16], [2.87, 4.42, 27.13], [0.7, 6.18, 27.11], [0.69, 4.31, 24.98], [2.88, 5.86, 25.04], [2.84, 4.33, 22.65], [0.75, 5.88, 23.01], [0.73, 4.93, 20.33], [2.98, 6.42, 21.1]], "relaxed_positions_A": [[4.29, 2.4, 7.35], [2.16, 5.43, 7.1], [4.33, 10.36, 8.52], [2.16, 1.02, 9.56], [2.16, 3.68, 9.12], [4.33, 2.53, 10.19], [4.28, 5.22, 11.7], [2.16, 2.68, 11.61], [0.0, 2.64, 13.15], [2.17, 3.96, 13.91], [2.17, 1.32, 13.91], [4.33, 5.23, 14.72], [0.05, 2.66, 16.17], [2.15, 5.29, 16.21], [4.35, 10.37, 17.8], [2.23, 0.98, 18.8], [2.19, 3.78, 18.38], [0.05, 2.57, 19.21], [4.29, 7.68, 7.35], [2.16, 0.15, 7.1], [4.33, 5.08, 8.52], [2.16, 6.3, 9.56], [2.16, 8.96, 9.12], [4.33, 7.81, 10.19], [4.28, 10.5, 11.7], [2.16, 7.96, 11.61], [0.0, 7.92, 13.15], [2.17, 9.24, 13.91], [2.17, 6.6, 13.91], [4.34, 0.02, 14.78], [-0.0, 7.87, 16.08], [2.18, 10.7, 16.26], [4.31, 5.31, 17.76], [2.14, 6.43, 18.63], [2.15, 8.96, 18.19], [4.31, 8.01, 19.26], [2.42, 7.94, 31.37], [0.25, 9.69, 31.26], [0.25, 7.92, 29.33], [2.42, 9.68, 29.24], [2.42, 7.92, 27.21], [0.25, 9.68, 27.18], [0.27, 7.91, 25.06], [2.41, 10.03, 25.09], [2.47, 7.94, 23.42], [0.23, 10.02, 23.03], [0.34, 7.89, 21.67], [2.4, 9.38, 20.92], [2.42, 0.9, 31.37], [0.25, 2.65, 31.26], [0.25, 0.88, 29.33], [2.42, 2.64, 29.24], [2.42, 0.88, 27.21], [0.25, 2.64, 27.18], [0.24, 0.99, 25.04], [2.4, 2.63, 25.05], [2.38, 0.97, 22.69], [0.2, 2.64, 22.92], [0.19, 0.37, 20.44], [2.27, 2.71, 20.85], [2.42, 4.42, 31.37], [0.25, 6.17, 31.26], [0.25, 4.4, 29.33], [2.42, 6.16, 29.24], [2.42, 4.4, 27.21], [0.25, 6.16, 27.18], [0.25, 4.28, 25.07], [2.43, 5.84, 25.12], [2.43, 4.33, 22.75], [0.3, 5.83, 23.09], [0.38, 4.86, 20.37], [2.54, 6.38, 21.12]], "largest_force_eV_per_A": 0.07}, "run_times": ["structure search with the learned potential PET-MAD and D3 (72 atoms): 159 s on 16 vCPUs (AMD EPYC).", "r²SCAN+rVV10 relaxation of a slab in our DFT code, 6 runs (36 to 72 atoms): 85 to 592 s each on 16 vCPUs (AMD EPYC, Intel Xeon).", "r²SCAN+rVV10 single point of a slab in our DFT code, 5 runs (36 to 72 atoms): 40 to 182 s each on 16 vCPUs (AMD EPYC, Intel Xeon)."]}